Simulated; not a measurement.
{"formula": "Ba3Se2S", "space_group": "P-3m1", "property": "band gap", "method": {"name": "HSE06, without phonons or spin–orbit coupling, but for the values that name the coupling", "program": "dft", "known_error": "In our tests on 150 semiconductors to which it gave 1 to 4 eV, HSE06 missed the measured gap by 0.3 eV on average, and was up to about 1 eV too narrow in ionic ones."}, "notes": ["The change that spin–orbit coupling makes to the gap is from HSE06 made self-consistent with it.", "In our tests on 16 gaps under 4 eV, HSE06 with the coupling was 0.2 eV narrower than measured on average, and it can be 1 eV narrower in an ionic crystal."], "structure": {"cell": {"a": 4.621, "c": 11.323}, "sites": [["Ba", "1a", 0, 0, 0], ["Ba", "2d", "1/3", "2/3", 0.3405], ["Se", "2d", "1/3", "2/3", 0.8298], ["S", "1b", 0, 0, 0.5]], "relaxed_in": "r²SCAN+rVV10", "starting_structure": "a calculated one from the Open Quantum Materials Database"}, "values": {"band_gap_eV": 2.86, "gap_type": "indirect", "valence_top_at": "Γ", "conduction_bottom_at": "M", "least_direct_gap_eV": 3.07, "least_direct_gap_at": "M", "band_gap_with_spin_orbit_eV": 2.73, "least_direct_gap_with_spin_orbit_eV": 2.93}, "ground_state": {"method": "r²SCAN+rVV10", "program": "dft", "energy_above_hull_meV_per_atom": 4, "band_gap_eV": 2.33, "magnetic_order": "none"}, "run_times": {"this_property": ["HSE06 single point with band energies (6 atoms, 50 k-points, bands at 2 k-points): 18 s on 16 vCPUs (AMD EPYC).", "r²SCAN+SOC single point with band energies (6 atoms, 36 k-points, with a search for the band edges over many further k-points): 7 s on 16 vCPUs (AMD EPYC).", "HSE06+SOC single point with band energies (6 atoms, 50 k-points, bands at 1 k-point): 2.0 min on 16 vCPUs (AMD EPYC).", "r²SCAN single point, 2 runs (6 atoms): 7 s (50 k-points) and 9 s (243 k-points) on 4 vCPUs (AMD EPYC).", "r²SCAN single point with band energies, 2 runs (6 atoms, 50 k-points): 7 s (bands at 20 k-points) and 8 s (bands at 52 k-points) on 4 vCPUs (AMD EPYC).", "Together these used 40 vCPU-minutes."]}}